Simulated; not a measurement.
{"molecule": "SeO(OH)2", "what": "The cross section and rate for the ionisation of dihydroxooxoselenium by electrons, with its polarisability, in the gas", "formula": "H2O3Se", "ligands": {"OH": "hydroxo"}, "about": "Each species is calculated as one molecule in vacuum, in its lowest form found. Molecules are chosen to fill series, and some have never been made.", "series": ["The ions of MO(OH)2, in the gas", "The ions of Se(O)X2, in the gas", "The ions of SeOₙ(OH)2, in the gas", "The ions of SeO(OH)ₙ, in the gas"], "method": {"structure": "The lowest form found of the neutral, a singlet, from starts that the learned potential OrbMol-v2 proposed. It was relaxed in ωB97X-D3(BJ), in PySCF.", "cross_section": "The binary-encounter-Bethe (BEB) model of Kim and Rudd (Phys. Rev. A 50, 3954), a formula with no fitted constant, on the binding and kinetic energies of Hartree–Fock orbitals from PySCF 2.15.1. Those are in def2-TZVP. The level with the largest share (93%) of the orbital that ωB97X-D3(BJ)'s ion lacks is moved to ωB97M-V's vertical ionisation energy, as is any that lies above that, and the others keep Hartree–Fock's energies, which are often too deep. The rates depend strongly on those levels, so they're rougher than the peak. It's the total over all the ions that a collision gives, but leaves out excitation followed by autoionisation. Orbitals of like energies are listed together. Atoms beyond Ne have that basis uncontracted, and SBKJC core potentials, after Huo and Kim (Chem. Phys. Lett. 319, 576). Ionisation from those cores is left out.", "on_G₀W₀'s_levels": "The same sum, on ωB97X-D3(BJ)'s orbitals in that basis, with their binding energies from PySCF's G₀W₀ (density-fitted, by analytic continuation), and with no level moved. Each estimates a band of the photoelectron spectrum, without spin–orbit coupling, though beyond about 20 eV a real band often breaks up into satellites. Levels that DFT puts deeper than 40 eV only keep DFT's energies, and are marked so. A level's make-up is Löwdin's, in the free atoms' orbitals.", "dipole_and_polarisability": "ωB97M-V without its VV10 term, in PySCF, with all electrons in x2c-TZVPPall and diffuse functions. The polarisability is the electronic part alone, from the dipole in small static fields."}, "checks_against_measurements": ["On 13 measured peak cross sections of main-group molecules (etchants, CO2 and halides of Si, Ga, Ge and Sn), BEB on Hartree–Fock's levels is off by a mean of 1.54 Å² (20.6%), and it misses the limits that were set beforehand (20% in values, 50% in their differences, and 85% of those with the right sign). Its mean signed error is -9.8%, and its largest is 3.71 Å². Its differences between related molecules are 38% off, and 10 of the 11 that are clearly not zero have the right sign. On those 13, BEB on G₀W₀'s levels is off by 22.7%, and misses the limits too. On 7 more (alcohols, oxides of nitrogen and C2H2), which are too few to judge, the two are off by 12.5% and 20.6%, or 16.1% and 19.5% with a rough value for SiMe4.", "The rates, and the cross sections away from the peak, aren't checked.", "On 240 measured photoelectron bands up to 20 eV, of 50 small closed-shell molecules with no metal (matched in order), G₀W₀ is off by a mean of 0.24 eV (1.6%) and at most 1.0 eV, which passes the limit of 3% that was set beforehand. On 58 measured first bands of closed shells, many with heavy atoms, G₀W₀ is off by a mean of 0.15 eV (1.3%) and at most 0.5 eV, which passes the limit of 3% that was set beforehand. Radicals' aren't checked.", "On 16 measured polarisabilities (of hydrides, halides, three metallocenes and OsO4), ωB97M-V is off by a mean of 0.31 Å³ (3.6%), which passes the limit of 6% that was set beforehand, as do its trends. It had no case like this one, so this counts as unchecked."], "vertical_ionisation_energy_eV": {"ωB97M-V": 10.89, "PBE0-D3(BJ)": 10.77, "r²SCAN-D4": 10.71, "B2GP-PLYP-D3(BJ)": 11.07, "CCSD(T)": 11.04}, "Hartree–Fock_orbitals_[binding_eV,kinetic_eV,electrons]": [[12.1, 51.9, 2, "moved to the ionisation energy"], [13.0, 61.4, 2], [14.3, 51.9, 2], [14.5, 64.2, 2], [15.3, 57.9, 2], [17.3, 54.0, 2], [17.5, 44.2, 2], [19.0, 54.4, 2], [19.8, 48.2, 2], [25.0, 39.4, 2], [35.6, 71.2, 2], [37.4, 72.6, 2], [39.1, 58.4, 2], [560.3, 794.5, 6]], "BEB_cross_section_Å²": {"12 eV": 0.0881, "15 eV": 0.47, "20 eV": 1.74, "30 eV": 4.18, "50 eV": 6.62, "70 eV": 7.49, "100 eV": 7.7, "200 eV": 6.59, "500 eV": 4.1, "1000 eV": 2.55}, "its_peak": {"eV": 94, "Å²": 7.71}, "BEB_rate_coefficient_for_Maxwellian_electrons_m³_per_s": {"kT = 2 eV": {"value": 7.4e-17, "with_the_methods'_highest_and_lowest_ionisation_energies": [6.9e-17, 8e-17]}, "kT = 3 eV": {"value": 7.8e-16, "with_the_methods'_highest_and_lowest_ionisation_energies": [7.4e-16, 8.1e-16]}, "kT = 5 eV": {"value": 6.4e-15, "with_the_methods'_highest_and_lowest_ionisation_energies": [6.2e-15, 6.5e-15]}, "kT = 10 eV": {"value": 4.1e-14, "with_the_methods'_highest_and_lowest_ionisation_energies": [4e-14, 4.1e-14]}}, "on_G₀W₀'s_levels": {"G₀W₀_levels_[binding_eV,kinetic_eV,electrons,make-up]": [[11.1, 58.0, 2, "81% O 2p"], [11.5, 64.1, 2, "98% O 2p"], [12.7, 64.8, 2, "98% O 2p"], [13.2, 52.4, 2, "66% O 2p, 20% Se 4p"], [13.5, 59.8, 2, "95% O 2p"], [15.4, 55.0, 2, "78% O 2p"], [15.8, 41.8, 2, "60% O 2p, 32% Se 4p"], [17.2, 55.8, 2, "64% O 2p"], [18.4, 48.4, 2, "68% O 2p"], [22.6, 42.1, 2, "35% Se 4s, 33% O 2p"], [30.3, 71.9, 2, "74% O 2s"], [32.1, 73.0, 2, "74% O 2s"], [33.6, 54.4, 2, "57% O 2s, 23% Se 4s"], [523.7, 793.9, 6, "100% O 1s", "DFT's"]], "BEB_cross_section_Å²": {"12 eV": 0.0925, "15 eV": 0.764, "20 eV": 2.45, "30 eV": 5.19, "50 eV": 7.87, "70 eV": 8.74, "100 eV": 8.87, "200 eV": 7.5, "500 eV": 4.62, "1000 eV": 2.86}, "its_peak": {"eV": 89, "Å²": 8.91}, "BEB_rate_coefficient_for_Maxwellian_electrons_m³_per_s": {"kT = 2 eV": 1.1e-16, "kT = 3 eV": 1.1e-15, "kT = 5 eV": 8.6e-15, "kT = 10 eV": 5.1e-14}, "agreement": "Its first level, at 11.06 eV, is 2% above ωB97M-V's vertical ionisation energy. Its peak is 16% above that on Hartree–Fock's levels, and its rate at kT = 3 eV is 41% above theirs."}, "in_ωB97M-V": {"dipole_moment_D": 0.75, "mean_polarisability_Å³": 6.01}, "atoms_in_ωB97X-D3(BJ)_Å": "Se 0.000 0.000 0.000; O 0.921 0.629 -1.155; O 0.295 -1.731 -0.164; H 1.091 -1.830 -0.710; O 0.940 0.305 1.461; H 1.840 0.526 1.176", "run_times": ["ωB97X-D3(BJ) relaxations of a neutral species, with its vibrations, and its single points in four functionals and with spin–orbit coupling, and its ions at that structure, its Hartree–Fock orbitals and its dipole in small fields, in PySCF (6 atoms): 312 s on 4 vCPUs (AMD EPYC).", "ωB97X-D3(BJ) single points of a neutral and its cation, with the neutral's Hartree–Fock orbitals and G0W0 levels, in PySCF (6 atoms): 34 s on 4 vCPUs (AMD EPYC)."]}